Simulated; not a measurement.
{"formula": "PdS2", "space_group": "Pbca", "property": "relaxed structure and ground state", "method": {"name": "B3LYP", "program": "dft", "in_general": "The crystal is relaxed with density functional theory in a plane-wave PAW code, using B3LYP, a hybrid functional that was fitted to molecules, with a fifth of exact exchange, with spin. DFT starts from a learned potential's guess (PET-MAD or PET-OMat) where that lies near the starting structure, and from the starting structure too where the guess goes far. A few collinear magnetic orders are tried wherever a moment survives, and the relaxation keeps the starting symmetry unless such an order lowers it. All this is at 0 K, for perfectly ordered crystals, without zero-point energy, spin–orbit coupling, a Hubbard U or long-range dispersion forces. Here r²SCAN relaxes each crystal first and searches its magnetic orders. B3LYP then relaxes it again on a coarser k-mesh, and its energy is corrected to the usual mesh by the change that r²SCAN shows between the two. In HSE06, where we tested it, that leaves an error of about 2 meV per atom in an insulator, and up to 20 in a metal. Where both functionals give a crystal no moments and a gap of over 0.15 eV, and r²SCAN shows that the coarser mesh displaces its structure, that is corrected in the same way."}, "caution": "Some of these results are doubtful; see the notes after them.", "structure": {"cell": {"a": 5.525, "b": 5.619, "c": 15.678}, "sites": [["Pd", "4a", 0, 0, 0], ["S", "8c", 0.1041, 0.1101, 0.4597]], "relaxed_in": "B3LYP", "starting_structure": "a measured one from the Crystallography Open Database", "before_relaxation": {"space_group": "Pbca", "cell": {"a": 5.46, "b": 5.541, "c": 7.531}, "sites": [["Pd", "4a", 0, 0, 0], ["S", "8c", 0.107, 0.112, 0.425]]}}, "values": {"volume_Å3_per_atom": 40.56, "density_g_per_cm3": 2.33, "formation_energy_eV_per_atom": -0.391, "band_gap_eV": 2.38, "least_direct_gap_eV": 2.93, "magnetic_order": "none"}, "measured": ["The calculation began from the structure of COD 2310589 (Grønvold and Røst, Acta Crystallographica 10, 329, 1957)."], "notes_on_the_results": {"notes": ["Relaxed PdS₂: space group Pbca, 12 atoms in the primitive cell, 40.56 Å³ per atom, 2.33 g/cm³", "Neighbours: Pd has 4 S (2 at 2.35 and 2 at 2.36 Å) [PdS₄ square, angles 87 to 93°]. S has 1 S at 2.11 Å and 2 Pd at 2.35 and 2.36 Å. The shortest Pd–Pd distance is 3.94 Å.", "The strongest bonds, judged by their lengths, form layers, and the shortest contact between those is S–S at 7.13 Å.", "Formation energy: −0.391 eV per atom, from fcc Pd (space group Fm-3m, ferromagnetic in the lowest state that our search found in B3LYP, unlike the real metal) and orthorhombic S₈ (space group Fddd).", "Magnetism: no moments. No lower state with moments came from a search in r²SCAN, or from a start with high spins in B3LYP.", "r²SCAN had relaxed the crystal to 20.06 Å³ per atom.", "Band gap (B3LYP): 2.38 eV, indirect, from a point near k = (0.33, 0, 0) to the zone-boundary point k = (0.5, 0.5, 0.5). The least direct gap is 2.93 eV, at a point near k = (0.39, 0, 0). On this structure r²SCAN's gap is 1.19 eV, from Γ to the zone-boundary point k = (0.5, 0.5, 0.5), and its least direct gap is 1.76 eV. Here k is in the reciprocal axes of the conventional cell."], "on_the_method": {"caveats": ["Its layers, chains or molecules are all but unbound in this functional, so its volume probably depends on where the relaxation stopped."]}}, "run_times": {"this_calculation": ["r²SCAN single point, 4 runs (12 atoms): from 9 s (32 k-points) to 44 s (192 k-points) on 4 vCPUs, summing to 86 s.", "r²SCAN relaxation (12 atoms, 72 k-points, 9 steps): 71 s on 4 vCPUs (AMD EPYC).", "r²SCAN relaxation (12 atoms, 150 k-points, 2 steps): 4 s on 16 vCPUs (AMD EPYC).", "B3LYP single point, 4 runs (12 atoms, 32 k-points): from 34 s to 97 s (spin-polarised) on 16 vCPUs (AMD EPYC), summing to 4.0 min.", "PBEsol+U single point (12 atoms, 18 k-points, spin-polarised): 7 s on 4 vCPUs (AMD EPYC).", "B3LYP relaxation, unconverged (12 atoms, 32 k-points, 40 steps): 25 min on 16 vCPUs (AMD EPYC).", "B3LYP relaxation (12 atoms, 32 k-points, 3 steps): 5.5 min on 16 vCPUs (AMD EPYC).", "r²SCAN single point with band energies (12 atoms, 18 k-points, bands at 47 k-points): 7 s on 16 vCPUs (AMD EPYC).", "r²SCAN single point with band energies, 2 runs (12 atoms, 18 k-points): 8 s (bands at 10 k-points) and 18 s (bands at 36 k-points) on 4 vCPUs (AMD EPYC).", "B3LYP single point with band energies (12 atoms, 36 k-points, bands at 3 k-points): 89 s on 32 vCPUs (AMD EPYC).", "Together these used 10 vCPU-hours."]}}